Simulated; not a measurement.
{"formula": "Ir2ZnB2", "space_group": "I4/mmm", "property": "plasma frequency and Fermi velocity", "method": {"name": "r²SCAN", "program": "The DFT code and BoltzTraP2 26.3.1", "known_error": "In our tests on 28 metals, its plasma frequencies missed the measured ones by 13% in the median and were mostly too high, most of all in the magnets Fe and FeSn, at 1.7 and 2.6 times the measured."}, "notes": ["BoltzTraP2 interpolated the bands from 2208 irreducible k-points. The sums over the Fermi surface are at 300 K, without spin–orbit coupling. The plasma frequency is Drude's, unscreened. All electrons are taken to have one mean free path λ, which isn't calculated. Correlations that make electrons heavier are left out."], "caution": "Some of these results are doubtful; see the notes after them.", "values": {"plasma_frequency_eV": 2.93, "rms_fermi_velocity_1e5_m_per_s": 5.35, "resistivity_times_mean_free_path_1e-16_ohm_m2": 36.7, "lowest_plasma_frequency_eV": 1.18, "highest_plasma_frequency_eV": 3.5, "resistivity_times_mean_free_path_along_best_axis_1e-16_ohm_m2": 27.1, "resistivity_times_mean_free_path_along_worst_axis_1e-16_ohm_m2": 127}, "structure": {"cell": {"a": 2.967, "c": 12.608}, "sites": [["Ir", "4e", 0, 0, 0.3729], ["Zn", "2a", 0, 0, 0], ["B", "4d", 0, 0.5, 0.25]], "relaxed_in": "r²SCAN", "starting_structure": "a measured one from the Crystallography Open Database"}, "ground_state": {"method": "r²SCAN", "program": "dft", "energy_above_hull_meV_per_atom": 0, "magnetic_order": "none"}, "notes_on_the_results": {"notes": ["The plasma frequency is 3.50 eV in the ab plane and 1.18 along c, with a root mean square of 2.93.", "The resistivity times λ is 27.1 × 10⁻¹⁶ Ω m² in the ab plane and 127 along c, with a harmonic mean of 36.7.", "These figures aren't quite converged: between the two densest k-meshes that were used, the lowest, the middle and the highest plasma frequency differ by 0.01, 0.13 and 0.13 eV, and their root mean square by 3%."]}, "run_times": {"this_property": ["r²SCAN single point with band energies, 5 runs (5 atoms, 800 k-points): from 7 s (bands at 320 k-points) to 12 s (bands at 335 k-points) on 4 vCPUs, summing to 44 s.", "r²SCAN single point with band energies, 2 runs (5 atoms, 800 k-points): 10 s (bands at 918 k-points) and 18 s (bands at 2,208 k-points) on 16 vCPUs (AMD EPYC).", "BoltzTraP2, band interpolation and Boltzmann transport, 4 runs (5 atoms, 4 bands): from 9 s (157 irreducible k-points) to 43 s (2,208 irreducible k-points) on 4 vCPUs (Intel Xeon), summing to 78 s.", "Together these used 16 vCPU-minutes."]}}